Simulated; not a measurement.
{"material": "TiN(001) on SrVO₃(110) (cubic perovskite structure)", "family": "metal films on ceramics with which they would react", "design": {"metal": "TiN(001)", "substrate": "SrVO3(110)"}, "interface": "TiN(001) on SrVO₃(110) (cubic perovskite structure)", "metal_structure": "rock salt", "model": "A clean film on a clean face, at 0 K. It is strained to a common cell with at least six of its atoms to a layer, and never to a smaller one or a multiple of that, even where the two lattices match, so it usually meets the face at many different sites. The work of adhesion is the work to part them, or twice the metal's surface energy if that is less. The contact angle follows from it by the Young–Dupré equation.", "method": "r²SCAN+rVV10 with PAW at 450 eV, in the DFT code. The learned potential PET-MAD searched for the face's reconstruction and the film's placing, and DFT relaxed the lowest that it found, with the ceramic's lower half held and the film's outer layers rigid. There is no dipole correction. Each material's crystal and surface energy, and an insulator's band edges, were calculated once beforehand, and aren't among this design's timed runs.", "check_against_measurements": {"summary": "This method failed its check. On 45 pairs that would react, changes in the work of adhesion were 1.3 J/m² from those of liquid drops, mostly read at second hand, where 0.45 was allowed and predicting none gives 0.94. Under half of the large changes had the right sign. The drops' works were divided by 0.78, for temperature. A real drop lies on the products of its reaction, while this film lies on the unreacted crystal. The angle was not scored, and the height and any barrier are unchecked.", "properties": {}}, "warnings": ["This face is polar, so half of its outermost plane was moved to the slab's other side. A real one may be compensated otherwise.", "The film is perfectly ordered, and none of its elements is let gather at a face. Its contact angle is only formal."], "caution": "Some of these results are doubtful; see the notes after them.", "work_of_adhesion_J_per_m2": 1.32, "work_to_part_J_per_m2": 1.32, "work_to_part_before_sides_relax_J_per_m2": 2.49, "work_to_part_by_PET_MAD_J_per_m2": 0.86, "given_back_as_sides_relax_J_per_m2": {"film": 0.52, "ceramic": 0.65}, "contact_angle_degrees": 105, "metal_surface_energy_J_per_m2": 1.78, "ceramic_surface_energy_mean_of_both_faces_J_per_m2": 1.66, "first_layer_above_highest_ceramic_atom_angstrom": 1.96, "first_layer_to_nearest_ceramic_atom": {"N–O": {"least_angstrom": 2.49, "mean_angstrom": 2.82, "film_atoms": 9, "film_atoms_near_the_least": 4, "near_means_within_angstrom": 0.35}, "N–V": {"least_angstrom": 3.4, "mean_angstrom": 3.76, "film_atoms": 9, "film_atoms_near_the_least": 6, "near_means_within_angstrom": 0.35}, "N–Sr": {"least_angstrom": 3.13, "mean_angstrom": 3.69, "film_atoms": 9, "film_atoms_near_the_least": 3, "near_means_within_angstrom": 0.35}, "Ti–O": {"least_angstrom": 1.87, "mean_angstrom": 2.49, "film_atoms": 9, "film_atoms_near_the_least": 5, "near_means_within_angstrom": 0.35}, "Ti–V": {"least_angstrom": 3.35, "mean_angstrom": 3.64, "film_atoms": 9, "film_atoms_near_the_least": 8, "near_means_within_angstrom": 0.35}, "Ti–Sr": {"least_angstrom": 3.33, "mean_angstrom": 3.69, "film_atoms": 9, "film_atoms_near_the_least": 4, "near_means_within_angstrom": 0.35}}, "in_the_top_angstrom_of_a_cell_of_the_bare_face": "1 O", "area_angstrom2": 82.5, "film_principal_strains": [0.0434, -0.0163], "angle_as_laid_between_film_shortest_in_plane_bond_and_face_shortest_repeat_degrees": 35.3, "k_mesh": [4, 2, 1], "crystals": ["SrVO₃ is indexed in Pm-3m, with a = 3.818 Å, as DFT relaxed it. It started from the Crystallography Open Database's entry 1512117, which PET-MAD relaxed first."], "structure_relaxed_by_PET_MAD": {"cell_angstrom": [[-5.399, 3.818, 0.0], [-5.399, -11.453, 0.0], [0.0, 0.0, 29.8]], "elements": ["O", "O", "O", "O", "V", "V", "V", "V", "O", "O", "O", "O", "Sr", "Sr", "Sr", "Sr", "O", "O", "O", "O", "O", "O", "O", "O", "V", "V", "V", "V", "O", "O", "O", "O", "Sr", "Sr", "Sr", "Sr", "O", "O", "O", "O", "O", "O", "O", "O", "V", "V", "V", "V", "O", "O", "O", "O", "Sr", "Sr", "Sr", "Sr", "O", "O", "O", "O", "O", "O", "O", "O", "V", "V", "V", "V", "O", "O", "O", "O", "Sr", "Sr", "Sr", "Sr", "O", "O", "O", "O", "Ti", "Ti", "Ti", "Ti", "Ti", "Ti", "Ti", "Ti", "Ti", "N", "N", "N", "N", "N", "N", "N", "N", "N", "Ti", "Ti", "Ti", "Ti", "Ti", "Ti", "Ti", "Ti", "Ti", "N", "N", "N", "N", "N", "N", "N", "N", "N", "Ti", "Ti", "Ti", "Ti", "Ti", "Ti", "Ti", "Ti", "Ti", "N", "N", "N", "N", "N", "N", "N", "N", "N", "Ti", "Ti", "Ti", "Ti", "Ti", "Ti", "Ti", "Ti", "Ti", "N", "N", "N", "N", "N", "N", "N", "N", "N"], "positions_angstrom": [[-6.688, -5.726, 5.5], [-6.688, -1.908, 5.5], [-6.688, -9.543, 5.5], [-1.288, -1.908, 5.5], [-7.924, -5.718, 6.653], [-7.924, -1.9, 6.653], [-7.924, -9.536, 6.653], [-2.525, -1.9, 6.653], [-8.222, -7.637, 6.605], [-8.222, -3.819, 6.605], [-2.823, -0.001, 6.605], [-2.823, -3.819, 6.605], [-5.414, -7.632, 6.672], [-5.414, -3.814, 6.672], [-0.014, 0.004, 6.672], [-5.414, 0.004, 6.672], [-6.87, -5.727, 8.088], [-6.87, -1.909, 8.088], [-6.87, -9.545, 8.088], [-1.47, -1.909, 8.088], [-9.58, -5.727, 7.831], [-4.181, -5.727, 7.831], [-4.181, 1.909, 7.831], [-4.181, -1.909, 7.831], [-5.418, -5.728, 9.356], [-5.418, -1.91, 9.356], [-5.418, -9.545, 9.356], [-5.418, 1.908, 9.356], [-5.41, -7.635, 9.327], [-5.41, -3.817, 9.327], [-0.011, 0.0, 9.327], [-5.41, 0.0, 9.327], [-8.165, -7.636, 9.336], [-8.165, -3.818, 9.336], [-2.765, 0.0, 9.336], [-2.765, -3.818, 9.336], [-9.449, -5.727, 10.686], [-4.049, -5.727, 10.686], [-4.049, 1.909, 10.686], [-4.049, -1.909, 10.686], [-6.749, -5.727, 10.686], [-6.749, -1.909, 10.686], [-6.749, -9.545, 10.686], [-1.35, -1.909, 10.686], [-8.148, -5.707, 12.073], [-2.704, -5.716, 12.026], [-2.698, 1.879, 12.034], [-2.715, -1.915, 12.023], [-8.109, -7.656, 12.156], [-8.133, -3.795, 12.063], [-2.716, -0.015, 12.06], [-2.668, -3.809, 12.072], [-5.441, -7.629, 11.976], [-5.46, -3.8, 11.986], [-0.006, 0.037, 11.949], [-5.422, -0.046, 11.931], [-6.848, -5.598, 13.498], [-6.697, -1.898, 13.545], [-6.724, -9.775, 13.434], [-1.325, -1.938, 13.575], [-9.578, -5.683, 13.418], [-4.101, -5.649, 13.333], [-4.047, 1.841, 13.56], [-4.046, -1.875, 13.397], [-5.337, -5.641, 14.631], [-5.137, -2.021, 14.787], [-5.65, -9.196, 14.8], [-5.374, 1.711, 14.734], [-5.628, -7.468, 14.611], [-5.502, -3.801, 14.921], [0.078, -0.679, 15.741], [-5.359, -0.017, 15.314], [-8.373, -7.422, 14.818], [-8.195, -3.822, 14.72], [-2.616, -0.035, 14.796], [-2.614, -4.027, 14.73], [-9.705, -5.559, 15.978], [-3.985, -5.86, 15.937], [-1.752, 2.247, 15.936], [-3.619, -2.276, 15.962], [-9.271, -2.233, 17.845], [-6.302, -2.743, 18.127], [-8.713, 0.809, 17.895], [-9.805, -5.286, 17.922], [-6.843, -5.723, 18.121], [-10.517, -8.295, 17.934], [-12.809, -4.937, 17.885], [-11.088, -11.237, 18.053], [-13.484, -7.823, 18.195], [-7.467, -0.984, 17.866], [-4.531, -1.407, 18.103], [-12.294, -9.499, 17.95], [-8.03, -4.002, 17.881], [-10.505, -0.563, 17.989], [-8.595, -7.03, 17.929], [-11.054, -3.583, 17.941], [-9.269, -9.993, 17.931], [-11.654, -6.621, 18.054], [-10.436, -0.612, 20.092], [-7.513, -1.006, 20.06], [-4.501, -1.47, 20.132], [-11.039, -3.607, 20.072], [-8.106, -3.995, 20.071], [-11.62, -6.545, 20.099], [-8.666, -7.016, 20.051], [-12.265, -9.533, 20.093], [-9.279, -9.918, 20.087], [-9.268, -2.303, 20.032], [-6.293, -2.731, 20.08], [-8.679, 0.678, 20.034], [-9.846, -5.295, 20.042], [-6.861, -5.711, 20.066], [-10.462, -8.258, 20.04], [-12.848, -4.873, 20.037], [-11.083, -11.213, 20.067], [-13.468, -7.819, 20.114], [-9.266, -2.31, 22.188], [-6.267, -2.734, 22.188], [-8.666, 0.659, 22.188], [-9.866, -5.28, 22.188], [-6.867, -5.704, 22.188], [-10.466, -8.249, 22.188], [-12.866, -4.855, 22.188], [-11.066, -11.218, 22.188], [-13.466, -7.825, 22.188], [-7.466, -1.038, 22.188], [-4.467, -1.462, 22.188], [-12.266, -9.522, 22.188], [-8.066, -4.007, 22.188], [-10.466, -0.613, 22.188], [-8.666, -6.976, 22.188], [-11.066, -3.583, 22.188], [-9.266, -9.946, 22.188], [-11.666, -6.552, 22.188], [-10.466, -0.613, 24.3], [-7.466, -1.038, 24.3], [-4.467, -1.462, 24.3], [-11.066, -3.583, 24.3], [-8.066, -4.007, 24.3], [-11.666, -6.552, 24.3], [-8.666, -6.976, 24.3], [-12.266, -9.522, 24.3], [-9.266, -9.946, 24.3], [-9.266, -2.31, 24.3], [-6.267, -2.734, 24.3], [-8.666, 0.659, 24.3], [-9.866, -5.28, 24.3], [-6.867, -5.704, 24.3], [-10.466, -8.249, 24.3], [-12.866, -4.855, 24.3], [-11.066, -11.218, 24.3], [-13.466, -7.825, 24.3]]}, "structure_relaxed_by_DFT": {"cell_angstrom": [[-5.399, 3.818, 0.0], [-5.399, -11.453, 0.0], [0.0, 0.0, 29.8]], "elements": ["O", "O", "O", "O", "V", "V", "V", "V", "O", "O", "O", "O", "Sr", "Sr", "Sr", "Sr", "O", "O", "O", "O", "O", "O", "O", "O", "V", "V", "V", "V", "O", "O", "O", "O", "Sr", "Sr", "Sr", "Sr", "O", "O", "O", "O", "O", "O", "O", "O", "V", "V", "V", "V", "O", "O", "O", "O", "Sr", "Sr", "Sr", "Sr", "O", "O", "O", "O", "O", "O", "O", "O", "V", "V", "V", "V", "O", "O", "O", "O", "Sr", "Sr", "Sr", "Sr", "O", "O", "O", "O", "Ti", "Ti", "Ti", "Ti", "Ti", "Ti", "Ti", "Ti", "Ti", "N", "N", "N", "N", "N", "N", "N", "N", "N", "Ti", "Ti", "Ti", "Ti", "Ti", "Ti", "Ti", "Ti", "Ti", "N", "N", "N", "N", "N", "N", "N", "N", "N", "Ti", "Ti", "Ti", "Ti", "Ti", "Ti", "Ti", "Ti", "Ti", "N", "N", "N", "N", "N", "N", "N", "N", "N", "Ti", "Ti", "Ti", "Ti", "Ti", "Ti", "Ti", "Ti", "Ti", "N", "N", "N", "N", "N", "N", "N", "N", "N"], "positions_angstrom": [[-6.688, -5.726, 5.5], [-6.688, -1.908, 5.5], [-6.688, -9.543, 5.5], [-1.288, -1.908, 5.5], [-7.924, -5.718, 6.653], [-7.924, -1.9, 6.653], [-7.924, -9.536, 6.653], [-2.525, -1.9, 6.653], [-8.222, -7.637, 6.605], [-8.222, -3.819, 6.605], [-2.823, -0.001, 6.605], [-2.823, -3.819, 6.605], [-5.414, -7.632, 6.672], [-5.414, -3.814, 6.672], [-0.014, 0.004, 6.672], [-5.414, 0.004, 6.672], [-6.87, -5.727, 8.088], [-6.87, -1.909, 8.088], [-6.87, -9.545, 8.088], [-1.47, -1.909, 8.088], [-9.58, -5.727, 7.831], [-4.181, -5.727, 7.831], [-4.181, 1.909, 7.831], [-4.181, -1.909, 7.831], [-5.418, -5.728, 9.356], [-5.418, -1.91, 9.356], [-5.418, -9.545, 9.356], [-5.418, 1.908, 9.356], [-5.41, -7.635, 9.327], [-5.41, -3.817, 9.327], [-0.011, 0.0, 9.327], [-5.41, 0.0, 9.327], [-8.165, -7.636, 9.336], [-8.165, -3.818, 9.336], [-2.765, 0.0, 9.336], [-2.765, -3.818, 9.336], [-9.449, -5.727, 10.686], [-4.049, -5.727, 10.686], [-4.049, 1.909, 10.686], [-4.049, -1.909, 10.686], [-6.749, -5.727, 10.686], [-6.749, -1.909, 10.686], [-6.749, -9.545, 10.686], [-1.35, -1.909, 10.686], [-8.126, -5.698, 12.057], [-2.696, -5.732, 12.021], [-2.678, 1.875, 12.014], [-2.712, -1.914, 12.001], [-8.099, -7.663, 12.158], [-8.134, -3.795, 12.041], [-2.717, -0.017, 12.045], [-2.682, -3.808, 12.06], [-5.425, -7.615, 11.97], [-5.441, -3.808, 11.984], [0.018, 0.033, 11.943], [-5.419, -0.041, 11.936], [-6.847, -5.579, 13.47], [-6.711, -1.903, 13.53], [-6.711, -9.807, 13.42], [-1.32, -1.956, 13.57], [-9.57, -5.673, 13.391], [-4.13, -5.644, 13.32], [-4.044, 1.816, 13.591], [-4.061, -1.843, 13.404], [-5.39, -5.626, 14.648], [-5.188, -2.009, 14.779], [-5.645, -9.188, 14.753], [-5.379, 1.703, 14.745], [-5.673, -7.477, 14.57], [-5.513, -3.782, 14.946], [0.049, -0.648, 15.718], [-5.389, -0.029, 15.344], [-8.377, -7.398, 14.789], [-8.197, -3.83, 14.716], [-2.61, -0.061, 14.758], [-2.657, -4.023, 14.664], [-9.709, -5.558, 15.939], [-3.974, -5.876, 15.898], [-1.788, 2.259, 15.904], [-3.537, -2.269, 15.948], [-9.236, -2.207, 17.759], [-6.295, -2.758, 18.022], [-8.702, 0.823, 17.759], [-9.8, -5.239, 17.856], [-6.852, -5.758, 18.0], [-10.488, -8.278, 17.851], [-12.83, -4.957, 17.757], [-11.095, -11.231, 17.936], [-13.488, -7.836, 18.117], [-7.48, -0.98, 17.83], [-4.53, -1.406, 18.06], [-12.285, -9.504, 17.918], [-8.036, -3.993, 17.834], [-10.482, -0.554, 17.952], [-8.598, -7.034, 17.899], [-11.048, -3.603, 17.911], [-9.259, -9.982, 17.874], [-11.658, -6.618, 18.025], [-10.421, -0.615, 20.02], [-7.506, -1.004, 19.999], [-4.512, -1.483, 20.053], [-11.054, -3.604, 20.007], [-8.096, -3.998, 20.003], [-11.603, -6.531, 20.027], [-8.663, -7.018, 19.982], [-12.26, -9.538, 20.025], [-9.262, -9.912, 20.018], [-9.265, -2.306, 19.966], [-6.29, -2.734, 19.992], [-8.673, 0.684, 19.97], [-9.838, -5.29, 19.971], [-6.863, -5.708, 19.972], [-10.464, -8.257, 19.971], [-12.851, -4.87, 19.975], [-11.077, -11.213, 19.98], [-13.466, -7.818, 20.037], [-9.264, -2.309, 22.114], [-6.264, -2.733, 22.114], [-8.664, 0.661, 22.114], [-9.864, -5.278, 22.114], [-6.864, -5.702, 22.114], [-10.464, -8.247, 22.114], [-12.863, -4.854, 22.114], [-11.064, -11.217, 22.114], [-13.463, -7.823, 22.114], [-7.464, -1.036, 22.114], [-4.464, -1.46, 22.114], [-12.263, -9.52, 22.114], [-8.064, -4.005, 22.114], [-10.464, -0.612, 22.114], [-8.664, -6.975, 22.114], [-11.064, -3.581, 22.114], [-9.264, -9.944, 22.114], [-11.664, -6.551, 22.114], [-10.464, -0.612, 24.226], [-7.464, -1.036, 24.226], [-4.464, -1.46, 24.226], [-11.064, -3.581, 24.226], [-8.064, -4.005, 24.226], [-11.664, -6.551, 24.226], [-8.664, -6.975, 24.226], [-12.263, -9.52, 24.226], [-9.264, -9.944, 24.226], [-9.264, -2.309, 24.226], [-6.264, -2.733, 24.226], [-8.664, 0.661, 24.226], [-9.864, -5.278, 24.226], [-6.864, -5.702, 24.226], [-10.464, -8.247, 24.226], [-12.863, -4.854, 24.226], [-11.064, -11.217, 24.226], [-13.463, -7.823, 24.226]]}, "notes_on_the_results": {"known_limit": "There is no Hubbard U, and no spin unless the metal is a magnet, so the oxide's metal ions at the cut face may be poorly described. ", "warnings": ["By PET-MAD's energies of known phases, these two would react, by 0.18 eV an atom. This is their contact before any new phase has grown."]}, "run_times": ["search of a film's placings with PET-MAD (152 atoms): 199 s on 16 vCPUs (Intel Xeon).", "r²SCAN+rVV10 relaxation of a slab, 5 runs (72 to 152 atoms): 42 to 961 s each on 16 vCPUs (AMD EPYC, Intel Xeon)."]}